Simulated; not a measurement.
{"formula": "HfTiN2", "space_group": "P4/mmm", "property": "relaxed structure and formation energy", "method": {"name": "r²SCAN", "program": "dft", "known_error": "On compounds other than oxides and halides in our tests, it missed measured formation enthalpies by 0.06 eV per atom and volumes by 1.6% on average. Its competing phases and elements may have used one too. Put on one zero, their energies agreed within 0.13 meV per atom in nine of ten, but about one magnetic run in fifty ended in another state."}, "notes": ["A learned potential took the relaxation's first steps, and DFT finished it. No distortion of lower symmetry was looked for, except any that an order of spins or orbitals brings, so the crystal may be unstable against one.", "The values with spin–orbit coupling rest on a further run, with no atom moved. All the others leave it out.", "The hull is built from a list of measured and predicted phases of these elements, in the same method. Most of those were relaxed by a learned potential and then loosely by DFT, which in a few left the potential's cell as it was.", "In our tests the cohesive energies of 22 transition metals missed by 0.4 eV per atom on average, and a compound carries its elements' errors in proportion.", "The states at the Fermi level are averaged over about 0.1 eV.", "A label such as N1 counts that element's sites, in the structure's order.", "The formation energy is relative to hcp Hf, ω-Ti (lower in r²SCAN than its usual form) and N₂ molecules.", "The relaxed crystal is itself among the listed phases, one from the Materials Project.", "This is the lowest state found from eight collinear starts."], "structure": {"cell": {"a": 3.116, "c": 4.395}, "sites": [["Hf", "1a", 0, 0, 0], ["Ti", "1d", 0.5, 0.5, 0.5], ["N", "1b", 0, 0, 0.5], ["N", "1c", 0.5, 0.5, 0]], "relaxed_in": "r²SCAN", "before_relaxation": {"source": "an ordered model of a disordered alloy, made by putting other elements into a structure from the Materials Project or the Crystallography Open Database and relaxing it with the learned potential PET-OMat", "space_group": "P4/mmm", "cell": {"a": 3.126, "c": 4.414}, "sites": [["Hf", "1a", 0, 0, 0], ["Ti", "1d", 0.5, 0.5, 0.5], ["N", "1b", 0, 0, 0.5], ["N", "1c", 0.5, 0.5, 0]]}}, "values": {"formation_energy_eV_per_atom": -1.885, "energy_above_hull_meV_per_atom": 46, "cohesive_energy_eV_per_atom": 7.04, "band_gap_eV": 0.0, "states_at_fermi_level_per_eV_per_atom": 0.4, "unenhanced_sommerfeld_coefficient_mJ_per_K2_per_mol_of_atoms": 0.94, "density_g_per_cm3": 9.9, "volume_Å3_per_atom": 10.67, "magnetic_order": "none", "formation_energy_with_spin_orbit_eV_per_atom": -1.883, "band_gap_with_spin_orbit_eV": 0.0, "states_at_fermi_level_with_spin_orbit_per_eV_per_atom": 0.4, "dimensions_of_bonding": 3, "is_polar": false, "nearest_neighbours_Å": {"Hf–N": 2.2, "Ti–N": 2.2}, "neighbours": {"Hf": "6 N at 2.20 Å, 8 Ti at 3.11 Å and 4 Hf at 3.12 Å [HfN₆ octahedron]", "Ti": "6 N at 2.20 Å, 8 Hf at 3.11 Å and 4 Ti at 3.12 Å [TiN₆ octahedron]", "N1": "2 Hf at 2.20 Å and 4 Ti at 2.20 Å", "N2": "2 Ti at 2.20 Å and 4 Hf at 2.20 Å"}, "lowest_mixture_of_other_formulas": [{"formula": "HfN", "space_group": "P6_3/mmc", "share_of_atoms": 0.5, "formation_energy_eV_per_atom": -1.918, "structure_is_from": "OQMD"}, {"formula": "TiN", "space_group": "Fm-3m", "share_of_atoms": 0.5, "formation_energy_eV_per_atom": -1.943, "structure_is_from": "the Materials Project"}], "energy_above_that_mixture_meV_per_atom": 46}, "notes_on_the_results": {"notes": ["Another structure of this formula, one from Alexandria in space group I4_1/amd, lies 6 meV per atom below the crystal. That structure has a formation energy of −1.891 eV per atom and 10.7 Å³ per atom, and is listed with 8 atoms in its primitive cell. On its own mesh of k-points, that structure's gap is zero in r²SCAN.", "The HfN in the mixture lies 39 meV per atom below a measured form, which is in space group Fm-3m (COD 1539063)."]}, "run_times": {"relaxation_and_ground_state": ["The learned potential PET-MAD, first guess at the structure, which DFT may not use (4 atoms): 11 s on 4 vCPUs (Intel Xeon).", "r²SCAN single point, 14 runs: from 3 s (4 atoms, 720 k-points, light settings) to 93 s (8 atoms, 2,662 k-points, spin-polarised) on 4 vCPUs, summing to 4.6 min.", "r²SCAN relaxation, 4 runs (4 atoms, 5 steps): from 12 s (864 k-points, spin-polarised) to 44 s (4,840 k-points) on 4 vCPUs (Intel Xeon), summing to 1.9 min.", "r²SCAN single point with band energies (4 atoms, 972 k-points, bands at 414 k-points): 8 s on 4 vCPUs (Intel Xeon 6975P-C).", "r²SCAN single point with density of states (4 atoms, 2,916 k-points): 5 s on 4 vCPUs (AMD EPYC 9R45).", "r²SCAN+SOC single point with density of states (4 atoms, 2,916 k-points): 1.8 min on 4 vCPUs (AMD EPYC 7R43).", "Together these used 35 vCPU-minutes."]}}